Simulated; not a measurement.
{"formula": "Er3AlC", "space_group": "Pm-3m", "property": "orbital make-up of the electronic states", "method": {"name": "r²SCAN, with Löwdin's projections of the states", "program": "our DFT code", "known_error": "In our tests on 61 crystals, our DFT code and VASP agreed within 0.05 eV on a centre and 1 point on a share nine times in ten, but another choice of orbitals often changes a share by 10 to 60% of itself, and typically moves a centre by 0.1 eV, or by 0.3 for an early metal's d and 0.7 for a metal's p."}, "notes": ["Our DFT code projects the states on free atoms' orbitals, made orthogonal by Löwdin's method, and our own script averages over energy, so counts and shares are approximate.", "A shell's centre is the mean energy of the middle 80% of its filled states, over all its element's atoms, and its marks are the means around their 10% and 90% points. Its count includes its share of the bonds, so a formally empty shell has one too.", "Energies are from the Fermi level, and states are counted down to −17 eV. A shell may have gaps between its marks, so its centre is a mean and needn't be a level. Weight in a distant band can pull a mark far out, and the centre too.", "Densities of states are of both spins, and are converged to about 5%, except beside narrow peaks and in dips. Those at the Fermi level are averaged over about 0.1 eV, so beside a steep edge they take in its tail.", "The rest of the states lies in shells that aren't named, such as most elements' outer s, or in no orbital, as between the atoms. Most metals' empty p shells aren't projected on, so their neighbours' counts and shares take in part of that weight.", "The d shell of Er is wide enough to take in part of the neighbours' states, so its weight in the filled states and at the Fermi level can be too high.", "The remaining notes are on the crystal's structure and ground state.", "Er is calculated as trivalent, with its 4f electrons held in the core, so their moment and levels are left out. Its PAW file is pslibrary's, regenerated with an added f projector that was set by agreement with VASP."], "caution": "The crystal's structure or ground state is in some doubt; see the notes after the results.", "values": {"filled_shells": {"Er 5d": {"electrons_per_atom": 1.9, "centre_eV": -1.85, "lower_mark_eV": null, "upper_mark_eV": -0.5}, "Al 3p": {"electrons_per_atom": 2.6, "centre_eV": -1.11, "lower_mark_eV": -3.0, "upper_mark_eV": -0.5}, "C 2p": {"electrons_per_atom": 3.4, "centre_eV": -1.97, "lower_mark_eV": -3.4, "upper_mark_eV": -0.8}}, "states_at_the_fermi_level_per_eV_per_atom": 0.094, "mean_states_per_eV_per_atom_in_ranges_from_the_fermi_level": {"−1.5 to 0 eV": 0.92, "−0.3 to 0 eV": null, "0 to 0.3 eV": 0.14, "0 to 1.5 eV": 0.32}, "shares_at_the_fermi_level_percent": {"Er 5d": 79, "Al 3p": 15, "C 2p": 3, "the rest": 3}, "states_at_the_fermi_level_per_eV_per_atom_of_its_element": {"Er 5d": 0.12, "Al 3p": 0.07, "C 2p": 0.015}}, "structure": {"cell": {"a": 4.808}, "sites": [["Er", "3c", 0, 0.5, 0.5], ["Al", "1a", 0, 0, 0], ["C", "1b", 0.5, 0.5, 0.5]], "relaxed_in": "r²SCAN", "starting_structure": "a calculated one from the Materials Project"}, "ground_state": {"method": "r²SCAN", "program": "our DFT code", "energy_above_hull_meV_per_atom": 0, "magnetic_order_without_4f_moments": "none"}, "notes_on_the_results": {"notes": ["Part of Er 5d lies far down, among the s bands, which pull its lower mark down to −6.3 eV, so that isn't given as a value.", "No value is given for the mean density of states from −0.3 to 0 eV, since the k-mesh may be too coarse for it.", "Within 1.5 eV of the Fermi level the density of states, per eV and atom and averaged over about 0.1 eV, is highest (1.75) at −0.55 eV. It stays above half of that from −0.78 to −0.38 eV. Within 1.5 eV of the Fermi level it is lowest (0.078) at −0.05 eV.", "The remaining notes are on the crystal's structure and ground state.", "Learned potentials relaxed some other structures of this formula and put them higher, and DFT didn't calculate them, so one may still be lower.", "In r²SCAN the crystal came out without moments, but a metal with much Er can have a lower state with weak 5d moments, as the element has. Its formation energy, and any height above the hull, would then be slightly too high."]}, "run_times": {"this_property": ["Our DFT code, r²SCAN single point with density of states (5 atoms, 8×8×8 k-mesh, 14×14×14 k-mesh for the density of states): 12 s on 4 vCPUs (AMD EPYC)."]}}